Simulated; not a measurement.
{"formula": "TeO2", "space_group": "Fdd2", "property": "point defect", "of": {"defect": "Mn on Te's site"}, "method": {"name": "DD-RSH-CAM supercell at one k-point, with the atoms held where r²SCAN left them after a search in PBEsol, and corrected for its size", "program": "VASP 6.6.1, with our DFT code for the band gap and the permittivities, and pydefect 0.10.1 for the correction", "known_error": "Only four levels of V to Ni in semiconductors were checked, which were 0.5 eV from measured ones on average and up to 1.2."}, "notes": ["Charges from +3 to −3 were calculated, in a supercell of 54 atoms whose images lie 10.0 Å apart. There, at one mean-value k-point, away from Γ, VASP relaxed 42 defect structures with PBEsol, and then, with r²SCAN, the best at each charge that the defect held. A relaxation stops, often at its first step in the second functional, once it is predicted to gain under 4 meV more in the first or 8 meV in the second, and that gain is counted. One that runs out of steps may have up to 50 meV left. The size correction (after Kumagai and Oba) uses a static permittivity of 5 to 28 by axis.", "Only the nearest neighbours are listed, so longer bonds may be left out.", "In our tests on nine oxides of Zn, Cd or main-group metals, DD-RSH-CAM's gap was always wider than the measured one, by 0.7 eV on average. So this gap may be too wide, and levels may lie nearer one edge or both than is given.", "The remaining notes are on the crystal's structure and ground state.", "The gap in r²SCAN is typically 20 to 30% too narrow, by our tests."], "caution": "Some of these results are doubtful; see the notes after them.", "structure": {"cell": {"a": 8.207, "b": 10.389, "c": 4.496}, "sites": [["Te", "8a", 0, 0, 0], ["O", "16b", 0.1015, 0.1879, 0.9641]], "relaxed_in": "r²SCAN", "starting_structure": "a calculated one from the Alexandria database"}, "values": {"host_band_gap_eV": 5.49, "stable_charges": null, "transition_levels": [{"charges": "+2/0", "above_valence_band_eV": null, "below_conduction_band_eV": null}, {"charges": "0/-1", "above_valence_band_eV": null, "below_conduction_band_eV": null}, {"charges": "-1/-2", "above_valence_band_eV": null, "below_conduction_band_eV": null}]}, "ground_state": {"method": "r²SCAN", "program": "our DFT code", "energy_above_hull_meV_per_atom": 15, "magnetic_order": "none"}, "notes_on_the_results": {"notes": ["VASP then ran DD-RSH-CAM on seven of the defect's structures and on the perfect cell, with the atoms held. Those are the states that were stable in r²SCAN or might become so, with any other spin that lay lowest in PBEsol but that neither of the two could hold, and the hybrid hasn't tested any other charge. The valence-band top is the perfect cell's highest level, moved by r²SCAN's step from its k-point to the true top, and the gap of 5.5 eV is DD-RSH-CAM's by our DFT code. These values leave out spin–orbit coupling, which narrows the ground state's gap by 0.04 eV. DD-RSH-CAM's share of exact exchange falls from 100% at short range to 23% at long range, which is the inverse of the crystal's electronic permittivity, and is half way between at 0.4 Å.", "As the Fermi level rises through the gap, the defect's charge seems to go from +2 to 0, then −1, then −2. (+2/0) isn't settled, and came out 0.12 eV above the valence-band top and 5.37 eV below the conduction-band bottom. It takes more than one electron at once (negative U), and there the charge +1 lies 0.40 eV higher. (0/−1) isn't settled, and came out 0.76 eV above the valence-band top and 4.73 eV below the conduction-band bottom. (−1/−2) isn't settled, and came out 2.05 eV above the valence-band top and 3.44 eV below the conduction-band bottom.", "Counting from the valence-band top, the study from r²SCAN's energies, in HSE06's gap of 4.4 eV, has (+3/+2) at 0.35 eV; (+2/+1) at 0.50 eV; (+1/0) at 0.90 eV; (0/−1) at 1.53 eV; (−1/−2) at 2.46 eV; (−2/−3) at 4.22 eV. That puts (+3/+2) 4.05 eV, (+2/+1) 3.90 eV, (+1/0) 3.50 eV, (0/−1) 2.87 eV, (−1/−2) 1.94 eV and (−2/−3) 0.18 eV below HSE06's conduction-band bottom.", "At a charge of +2, with one unpaired electron and 60% of the atoms' spin on one Mn, it has 4 O at 1.61 to 1.73 Å, where Te had 4 O at 1.89 to 2.13 Å, and lies 0.6 Å off the site, and 2 O atoms have moved 0.6 to 0.8 Å towards the defect's site. At a charge of 0, with three unpaired electrons and 85% of the atoms' spin on one Mn, it has 4 O at 1.71 to 1.87 Å, where Te had 4 O at 1.89 to 2.13 Å, and lies 0.4 Å off the site. At a charge of −1, with four unpaired electrons and 98% of the atoms' spin on one Mn, it has 4 O at 1.82 to 1.91 Å, where Te had 4 O at 1.89 to 2.13 Å, and lies 0.5 Å off the site. At a charge of −2, with five unpaired electrons and 97% of the atoms' spin on one Mn, it has 4 O at 2.02 Å, where Te had 4 O at 1.89 to 2.13 Å, and lies 0.4 Å off the site.", "At a charge of +2, DD-RSH-CAM leaves a force of 2.4 eV/Å, net of any in the perfect cell, on an atom, so that state might gain up to some tenths of an eV by relaxing.", "At a charge of −3 at least one starting structure didn't settle, or rearranged the whole cell, and is left out. Where Mn has a partly filled d or f shell, its levels are less sure, since its structures and spins come from semilocal functionals, and a hybrid too can misplace such a shell. At a charge of +2 the host's own atoms have taken moments in the hybrid, which the runs without spin lack. That can make it far too stable, so these levels and energies can't be trusted. That near the valence-band top, and at so high a charge, (+2/0) may not lie in the gap at all, given the error of the correction for the cell's size.", "The remaining notes are on the crystal's structure and ground state.", "The crystal lies 15 meV per atom above another structure of this formula, a measured one (COD 1520934) in space group P2_12_12_1.", "Another structure of this formula, a measured one (COD 1530871) in space group P4_32_12, lies 14 meV per atom below the crystal."]}, "run_times": {"this_property": ["Our DFT code, r²SCAN DFPT permittivity and Born charges with their ground state (6 atoms, 5×5×5 k-mesh, further k-points of its own for the field's response): 12 s on 4 vCPUs (AMD EPYC).", "Our DFT code, RPA@r²SCAN dielectric matrix at one q-point with its ground state (6 atoms, 9 k-points, 860 empty bands, 150 eV screening cutoff): 18 s on 4 vCPUs (AMD EPYC).", "Our DFT code, DD-RSH-CAM single point (6 atoms, 75 k-points): 18 s on 16 vCPUs (AMD EPYC).", "Our DFT code, DD-RSH-CAM's screened stand-in single point with band energies (6 atoms, 75 k-points, bands at 3 k-points): 26 s on 16 vCPUs (AMD EPYC).", "Our DFT code, r²SCAN single point (6 atoms, 5×5×5 k-mesh): 5 s on 4 vCPUs (AMD EPYC).", "Our DFT code, HSE06 single point with band energies (6 atoms, 75 k-points, bands at 3 k-points): 23 s on 16 vCPUs (AMD EPYC).", "Our DFT code, r²SCAN single point with band energies (6 atoms, 7×7×7 k-mesh, bands at 4 k-points): 8 s on 4 vCPUs (AMD EPYC).", "Our DFT code, r²SCAN DFPT Γ-point phonons, permittivity and Born charges with their ground state (6 atoms, 5×5×5 k-mesh, further k-points of its own for the field's response): 11 s on 16 vCPUs (AMD EPYC).", "pydefect, finite-size charge corrections, 49 runs: 1 to 3 s each on 4 vCPUs, summing to 1.8 min.", "Its runs, timed or not, include those on the perfect crystal, and the semilocal search for the defect's structures."]}}